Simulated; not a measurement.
{"material": "A free film of θ (C2/m) Al2O3 with (010) faces, 10 layers of cations thick, at its crystal's own lattice, with 6 × (H2O taken up) on each face of the cell", "series": ["A free film of θ (C2/m) Al2O3 with (010) faces, 10 layers of cations thick, at its crystal's own lattice, with both faces ended alike. What changes is the ending.", "A free film of θ (C2/m) Al2O3 with (010) faces, 10 layers of cations thick, at its crystal's own lattice, with n × (H2O taken up) on each face of the cell. What changes is the number n."], "method": "Plane-wave PAW DFT in VASP 6.6.1, with static nuclei and a 600 eV cutoff, on a neutral periodic film of Al40O72H24 with 14 Å of vacuum and a dipole correction. It was cut from the crystal's r²SCAN+rVV10 structure (indexed on a cell of 11.771, 2.904 and 5.610 Å at 90.0°, 104.0° and 90.0°), with a face of 5.610 × 11.747 Å at 76.4°. Energies are on a 2×1 k-mesh that is shifted off Γ. Levels are on a 2×2 one with Γ, which can miss a band's edge, and so are HSE06's energies, as differences from r²SCAN+rVV10's. One-shot HSE06 is HSE06's energy and levels on r²SCAN+rVV10's orbitals, without self-consistency. There is no vibrational energy, substrate or electrode. The learned potential PET-MAD, with an electrostatic term of ours, relaxed 2416 arrangements of a face on 4 cuts of the crystal, with the inside held, and then 112 whole films. It also relaxed 2 starts made from the forms that like films take at another thickness or strain, in a smaller cell or in a like compound. With steps from PET-MAD, r²SCAN+rVV10 relaxed 7 structures, and this is the lowest that keeps the phase. The others ended +0.02, +0.13, +0.20, +0.28, +0.30 and +0.39 eV from it. No larger cell was searched, and no other phase unless this film or a like one fell into it. Every atom was free, with no symmetry. The other functionals' values are single points on that structure and on its crystal's. By our own marks, a film keeps its phase if at most a twentieth of its middle layers' bonds break, as few are new, and as vectors they lie within 0.35 Å of the crystal's on average. A bond that moves by over 1.2 Å counts as broken.", "known_errors": ["r²SCAN+rVV10's adsorption energies of water, with no vibrations, against 10 heats measured on oxides' powders: 39% off on average (our mark is 25%), and 10 are too large in size; the changes between them are 59% off (mark 50%), and 26 of 33 go the right way. This missed our marks.", "r²SCAN+rVV10's adsorption energies of water and ammonia, with no vibrations, against 6 from thermal desorption off single faces of TiO2 and MgO: 24% off on average (our mark is 25%), and 5 are too large in size; the changes between them are 40% off (mark 50%), and 6 of 6 go the right way. This met our marks.", "r²SCAN+rVV10's surface energies with water, against 7 measured on powders: 62% off on average (our mark is 25%), and 0 are too large in size; the changes between them are 92% off (mark 50%), and 13 of 17 go the right way. This missed our marks.", "The crystals' ionisation energies in HSE06, one-shot or self-consistent, against 9 from photoemission on oxides and GaN: 7% off on average (our mark is 10%), and 3 are too large in size; the changes between them are 71% off (mark 50%), and 24 of 27 go the right way. This missed our marks.", "A search with twice the effort, from another seed, found a lower form, by over 0.02 J/m², in 3 of 34 films with an ending or moved ions that keep their phase. The largest gain was 0.09 J/m², or 8% of their mean surface energy.", "The records give the forms so found, but a film with no such start may have missed as much.", "With hydrogen on the faces, the levels depend on which of several nearly tied arrangements is lowest. In 33 of our first 94 watered films with several forms, those within 0.1 eV of each other differed by over 0.5 eV in the vacuum's step, and by up to 1.9 eV, or 30% of an ionisation energy.", "In PBEsol, Quantum ESPRESSO's energies for each area differ from VASP's by 1.1% on average, in 82 of our bare films.", "On average over the 27 of our bare Al2O3 films that had both, one-shot HSE06 differs from self-consistent HSE06 by 0.2% in the energy for each area, +0.06 eV (+0.8%) in the ionisation energy and -0.01 eV (-0.2%) in the gap."], "doubts": ["It was cut through a plane of cations, which left at least one face grooved or stepped, with its outer plane only partly filled. Its layers here are equal groups of cations in order of their heights as cut, and one may span two planes."], "thickness_at_the_crystal's_density_nm": 1.45, "r²SCAN+rVV10_phase": "Of the 120 bonds that its middle has as cut, it has broken 0, and it has made 0 new. As vectors they lie 0.02 Å from the crystal's. The coordination there is 4.9. So it keeps its phase.", "energies": {"about": "The film's energy over that of its crystal and the gases, for the area of its two faces, so it's their mean. The cell takes up 12 H2O, as free molecules at 0 K.", "surface_energy_J_per_m2": {"r²SCAN+rVV10": -0.385, "r²SCAN": -0.385, "PBEsol": -0.46, "LDA": -0.87, "one-shot HSE06": -0.235}, "the_compound's_usual_phase": "α (corundum, R-3c)", "the_film's_energy_over_that_phase's_crystal_and_the_gases_meV_per_cation": {"r²SCAN+rVV10": 0.0, "r²SCAN": -22.4, "PBEsol": 2.8, "LDA": -46.2, "one-shot HSE06": -1.8}, "its_own_crystal's_part_of_that_meV_per_cation": {"r²SCAN+rVV10": 76.9, "r²SCAN": 54.6, "PBEsol": 94.7, "LDA": 127.8, "one-shot HSE06": 45.1}, "coverage": "9.37 × (H2O taken up) per nm²", "energy_of_the_change_from_the_bare_film_eV": {"for": "each (H2O taken up)", "r²SCAN+rVV10": -1.685, "r²SCAN": -1.529, "PBEsol": -1.486, "LDA": -1.921, "one-shot HSE06": -1.303, "methods_agree_on_the_sign": "yes"}}, "r²SCAN+rVV10_stress": {"about": "The film's stress beyond its crystal's, as the mean of its two faces. It's positive where a face would shrink, and x is along the cell's first axis.", "surface_stress_N_per_m": {"xx": -0.97, "yy": -1.3, "xy": -0.22}}, "levels_eV": {"the_top's_vacuum_over_the_bottom's": {"r²SCAN+rVV10": 0.03, "r²SCAN": 0.03, "PBEsol": 0.03, "LDA": 0.03}, "about_the_edges": "Against the vacuum beside each face. The film's own edges are its last filled and first empty levels, wherever in the film they lie. The crystal's edges are those of the bulk, placed by the mean potential at the middle layers' cations, so they leave out surface states and confinement.", "the_film's_own_edges": {"r²SCAN+rVV10": {"top": {"ionisation_energy": 5.61, "electron_affinity": 0.79}, "bottom": {"ionisation_energy": 5.58, "electron_affinity": 0.76}, "gap": 4.82}, "one-shot HSE06": {"top": {"ionisation_energy": 6.46, "electron_affinity": 0.8}, "bottom": {"ionisation_energy": 6.43, "electron_affinity": 0.76}, "gap": 5.66}}, "the_crystal's_edges": {"r²SCAN+rVV10": {"top": {"ionisation_energy": 5.6, "electron_affinity": 0.04}, "bottom": {"ionisation_energy": 5.57, "electron_affinity": 0.01}, "gap": 5.56}, "one-shot HSE06": {"top": {"ionisation_energy": 6.45, "electron_affinity": -0.12}, "bottom": {"ionisation_energy": 6.41, "electron_affinity": -0.15}, "gap": 6.57}}, "change_in_the_crystal's_ionisation_energy_from_the_bare_film_as_the_faces'_mean": {"r²SCAN+rVV10": -2.91, "one-shot HSE06": -2.91, "methods_agree_on_the_sign": "yes"}}, "r²SCAN+rVV10_structure": {"about": "Coordinations are Hoppe's effective ones, with their weighted bond lengths. An anion's charge is Bader's, with its hydrogens'. A face's anions are those down to 1.2 Å under its outer layer of cations.", "space_group_within_0.05_A": "P1", "its_cut_leaves_two_like_faces": true, "the_crystal": {"coordination": 4.9, "bond_A": 1.85, "bader_charge_e": 2.5, "anions": ["4 O on 3 cations at 1.81 Å, -1.66 e", "2 O on 4 cations at 1.93 Å, -1.68 e"]}, "layers_of_cations_from_the_top": {"coordination": [4.9, 4.9, 4.9, 4.9, 4.9, 4.9, 4.9, 4.9, 4.9, 4.9], "bond_A": [1.843, 1.85, 1.85, 1.849, 1.85, 1.85, 1.85, 1.849, 1.85, 1.839], "bader_charge_e": [2.51, 2.51, 2.5, 2.5, 2.5, 2.5, 2.5, 2.5, 2.51, 2.51]}, "each_face's_anions_and_any_foreign_ones_inside": {"top": ["4 O on 3 cations at 1.82 Å, -1.65 e", "1 O on 4 cations at 1.94 Å, -1.68 e", "4 OH on 1 cation at 1.83 Å, -0.80 e", "4 OH on 2 cations at 1.84 Å, -0.87 e", "2 OH2 on 1 cation at 1.97 Å, -0.05 e"], "bottom": ["4 O on 3 cations at 1.81 Å, -1.65 e", "1 O on 4 cations at 1.91 Å, -1.68 e", "4 OH on 1 cation at 1.84 Å, -0.80 e", "4 OH on 2 cations at 1.84 Å, -0.87 e", "2 OH2 on 1 cation at 1.97 Å, -0.05 e"]}, "cell_A": [[5.61, 0.0, 0.0], [2.755, 11.42, 0.0], [0.0, 0.0, 33.1]], "fractional_positions": {"H": "0.2723 0.5147 0.7883; 0.0815 0.8689 0.7784; 0.5465 0.7910 0.7692; 0.4597 0.9189 0.7505; 0.4657 0.3817 0.7418; 0.1025 0.3438 0.7402; 0.3443 0.7339 0.7321; 0.9393 0.0162 0.7274; 0.7150 0.3372 0.7175; 0.2956 0.0755 0.7150; 0.8722 0.4560 0.6947; 0.9742 0.2154 0.6930; 0.0272 0.7816 0.3059; 0.1172 0.5445 0.3056; 0.2843 0.6595 0.2823; 0.8519 0.9349 0.2805; 0.4549 0.9858 0.2698; 0.5140 0.2857 0.2601; 0.8960 0.6535 0.2596; 0.5332 0.6157 0.2582; 0.8637 0.0895 0.2474; 0.5037 0.1186 0.2307; 0.0392 0.1378 0.2158; 0.7051 0.4840 0.2117", "O": "0.2497 0.4846 0.7620; 0.6053 0.8582 0.7611; 0.1051 0.8144 0.7564; 0.5497 0.3246 0.7209; 0.2624 0.9996 0.7208; 0.7772 0.0037 0.7198; 0.4195 0.6615 0.7172; 0.8928 0.6717 0.7160; 0.0609 0.3316 0.7125; 0.6056 0.8292 0.6764; 0.2378 0.4984 0.6763; 0.7512 0.4977 0.6750; 0.0567 0.8389 0.6742; 0.3961 0.1719 0.6716; 0.9276 0.1668 0.6713; 0.4514 0.6586 0.6324; 0.2609 0.9947 0.6317; 0.5423 0.3401 0.6315; 0.8946 0.6735 0.6314; 0.7409 0.0036 0.6312; 0.0987 0.3262 0.6306; 0.2359 0.5053 0.5882; 0.6072 0.8262 0.5879; 0.7598 0.4944 0.5875; 0.0534 0.8381 0.5871; 0.9498 0.1601 0.5871; 0.3938 0.1732 0.5867; 0.4476 0.6612 0.5441; 0.8922 0.6731 0.5437; 0.2624 0.9947 0.5437; 0.5514 0.3388 0.5436; 0.1061 0.3268 0.5434; 0.7381 0.0044 0.5434; 0.2379 0.5049 0.5003; 0.6065 0.8266 0.5000; 0.0519 0.8385 0.4996; 0.9468 0.1613 0.4996; 0.3923 0.1732 0.4995; 0.7611 0.4951 0.4995; 0.4470 0.6615 0.4562; 0.8927 0.6732 0.4561; 0.2603 0.9952 0.4559; 0.1066 0.3266 0.4559; 0.5518 0.3386 0.4557; 0.7365 0.0051 0.4555; 0.6049 0.8270 0.4130; 0.2388 0.5051 0.4126; 0.9461 0.1613 0.4118; 0.0476 0.8401 0.4117; 0.3923 0.1734 0.4117; 0.7626 0.4954 0.4117; 0.9003 0.6739 0.3689; 0.1023 0.3265 0.3687; 0.4540 0.6600 0.3684; 0.2594 0.9956 0.3683; 0.5467 0.3421 0.3674; 0.7383 0.0063 0.3668; 0.6018 0.8252 0.3289; 0.2392 0.5036 0.3254; 0.0628 0.8399 0.3254; 0.3992 0.1741 0.3247; 0.9604 0.1542 0.3232; 0.7514 0.5003 0.3231; 0.9360 0.6671 0.2873; 0.0905 0.3289 0.2855; 0.5610 0.3361 0.2817; 0.2844 0.9975 0.2794; 0.4473 0.6744 0.2787; 0.7418 0.0104 0.2759; 0.9329 0.1579 0.2390; 0.3797 0.1852 0.2389; 0.7383 0.5117 0.2379", "Al": "0.1857 0.5823 0.7208; 0.8580 0.8319 0.7190; 0.6610 0.6605 0.6767; 0.2938 0.9114 0.6763; 0.6953 0.0890 0.6752; 0.3224 0.3349 0.6743; 0.2065 0.5888 0.6329; 0.7860 0.4079 0.6311; 0.8446 0.8410 0.6310; 0.1683 0.1563 0.6302; 0.6598 0.6574 0.5881; 0.2953 0.9088 0.5876; 0.7064 0.0903 0.5873; 0.3373 0.3427 0.5871; 0.2046 0.5909 0.5443; 0.8406 0.8415 0.5435; 0.7939 0.4094 0.5434; 0.1593 0.1577 0.5432; 0.6585 0.6580 0.5002; 0.2943 0.9093 0.4998; 0.3404 0.3419 0.4996; 0.7045 0.0905 0.4995; 0.2048 0.5906 0.4565; 0.8393 0.8422 0.4560; 0.1580 0.1582 0.4557; 0.7944 0.4092 0.4555; 0.6608 0.6579 0.4127; 0.2921 0.9091 0.4120; 0.3392 0.3422 0.4118; 0.7042 0.0905 0.4114; 0.2113 0.5920 0.3692; 0.8277 0.8443 0.3686; 0.1586 0.1580 0.3683; 0.7911 0.4119 0.3670; 0.6736 0.6642 0.3254; 0.3082 0.9113 0.3240; 0.3295 0.3423 0.3238; 0.7089 0.0922 0.3226; 0.1733 0.1689 0.2806; 0.7962 0.4129 0.2790"}}, "notes_on_the_results": {"doubts": ["The bare film that its change counts from lies on another cut of the crystal, so that change includes rearranging the film from one cut to the other."]}, "run_times": ["a crystal's r²SCAN+rVV10 relaxation in VASP, with steps from PET-MAD (10 atoms): 394 s on 16 vCPUs (Intel Xeon).", "a search of the faces with the learned potential PET-MAD, 12 runs (100 to 136 atoms): 148 to 2,538 s each on 16 vCPUs (AMD EPYC, Intel Xeon).", "a film's r²SCAN+rVV10 relaxation in VASP, with steps from PET-MAD, 17 runs (100 to 136 atoms): 634 to 1,578 s each on 32 vCPUs (AMD EPYC, Intel Xeon).", "relaxations with the learned potential PET-MAD, 7 runs (100 to 136 atoms): 39 to 97 s each on 8 vCPUs (AMD EPYC, Intel Xeon).", "a film's single points in VASP, in r²SCAN+rVV10, r²SCAN, PBEsol and the LDA, with Bader's charges by critic2, 2 runs (100 to 136 atoms): 1,699 to 1,981 s each on 32 vCPUs (AMD EPYC, Intel Xeon).", "a film's one-shot HSE06 single point in VASP, after one in r²SCAN+rVV10, 2 runs (100 to 136 atoms): 1,088 to 1,901 s each on 32 vCPUs (AMD EPYC, Intel Xeon).", "a crystal's single points in VASP, in r²SCAN+rVV10, r²SCAN, PBEsol and the LDA, with Bader's charges by critic2, 2 runs (10 atoms): 185 to 403 s each on 8 vCPUs (AMD EPYC).", "a crystal's one-shot HSE06 single point in VASP, after one in r²SCAN+rVV10, 3 runs (10 atoms): 99 to 435 s each on 8 vCPUs (AMD EPYC).", "a crystal's single points in VASP, in r²SCAN+rVV10, r²SCAN, PBEsol and the LDA, with Bader's charges by critic2 (10 atoms): 132 s on 16 vCPUs (AMD EPYC).", "a crystal's r²SCAN+rVV10 relaxation in VASP, with steps from PET-MAD (10 atoms): 409 s on 8 vCPUs (AMD EPYC).", "a molecule's r²SCAN+rVV10 relaxation in VASP, and its single points in the other functionals (3 atoms): 457 s on 16 vCPUs (AMD EPYC)."]}